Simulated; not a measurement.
{"formula": "LaNb3O9", "space_group": "C2/m", "property": "surface energy and band edges", "of": {"face": "(1 1 -1)", "termination": "O (out of 3 O), with O at 0.08 Å, Nb (out of NbO) at 0.77 Å, O (out of NbO) at 0.92 Å, 2 O (out of 3 O) at 1.72 Å and LaNb2O2 at 2.43 Å beneath it as cut"}, "method": {"name": "r²SCAN on a slab", "program": "dft"}, "notes": ["The cut isn't flat, but goes round some atoms.", "The cut breaks 10.5 Nb–O (1.89 to 2.09 Å) and 5.2 La–O (2.66 to 2.77 Å) bonds per nm², for the two new faces together.", "The slab is bare and stoichiometric. A learned potential (PET-OMat) chose its cut and starting positions, from which r²SCAN relaxed it, with its middle held.", "The remaining notes are on the crystal's structure and ground state.", "The gap in r²SCAN is typically 20 to 30% too narrow, by our tests."], "caution": "Some of these results are doubtful; see the notes after them.", "values": {"surface_energy_J_per_m2": null, "ionisation_energy_eV": null, "electron_affinity_eV": null}, "structure": {"cell": {"a": 16.696, "b": 5.537, "c": 9.747, "beta": 125.32}, "sites": [["La", "4i", 0.1695, 0, 0.0001], ["Nb", "4i", 0.0885, 0, 0.2489], ["Nb", "4i", 0.2412, 0, 0.7294], ["Nb", "4i", 0.4287, 0, 0.2601], ["O", "2a", 0, 0, 0], ["O", "2d", 0, 0.5, 0.5], ["O", "4i", 0.166, 0, 0.4947], ["O", "4i", 0.324, 0, 0.0041], ["O", "8j", 0.0093, 0.2386, 0.7679], ["O", "8j", 0.1641, 0.2432, 0.2298], ["O", "8j", 0.1734, 0.2488, 0.768]], "relaxed_in": "r²SCAN", "starting_structure": "a calculated one from the Materials Project", "slab": {"atoms": 130, "thickness_A": 24.1, "surface_cell": {"a": 8.79, "b": 8.85, "gamma": 101.1}}}, "ground_state": {"method": "r²SCAN", "program": "dft", "energy_above_hull_meV_per_atom": 26, "magnetic_order": "none"}, "notes_on_the_results": {"notes": ["More than 3.5 Å below the face, neighbouring atoms move 0.6 Å against each other as the slab relaxes, so it may no longer be a piece of this crystal. So its figures are unreliable, and none is given as a value.", "The remaining notes are on the crystal's structure and ground state.", "The crystal lies 26 meV per atom above another structure of this formula, one from Alexandria in space group P2_1/m."], "on_the_method": {"known_error": "None applies, since it gives no value."}}, "run_times": {"this_property": ["The learned potential PET-OMat, first guess at the structure, which DFT may not use (26 atoms): 12 s on 4 vCPUs (AMD EPYC).", "The learned potential PET-OMat, screening and relaxations of candidate slabs, 4 runs (at most 128 atoms): from 2.5 min (1 face) to 17 min (16 faces) on 16 vCPUs (AMD EPYC), summing to 26 min.", "r²SCAN relaxation in a fixed cell, 3 runs (4 k-points, cell with vacuum): from 64 s (78 atoms, 14 steps) to 2.6 min (104 atoms, 10 steps) on 16 vCPUs, summing to 5.4 min.", "r²SCAN single point, 5 runs: from 13 s (26 atoms, 45 k-points) to 92 s (104 atoms, 6 k-points, cell with vacuum) on 4 vCPUs, summing to 3.9 min.", "r²SCAN single point (78 atoms, 9 k-points, cell with vacuum): 2.0 min on 16 vCPUs (Intel Xeon).", "r²SCAN relaxation in a fixed cell, 4 runs (4 k-points, cell with vacuum): from 2.2 min (104 atoms, 8 steps) to 5.7 min (156 atoms, 15 steps) on 16 vCPUs (Intel Xeon), summing to 13 min.", "r²SCAN single point, 6 runs (cell with vacuum): from 36 s (78 atoms, 4 k-points) to 2.4 min (130 atoms, 9 k-points) on 16 vCPUs (Intel Xeon), summing to 8.9 min.", "r²SCAN single point with band energies, 3 runs (cell with vacuum): from 3.5 min (104 atoms, 9 k-points, bands at 20 k-points) to 5.7 min (130 atoms, 9 k-points, bands at 20 k-points) on 16 vCPUs (Intel Xeon), summing to 15 min.", "r²SCAN single point with band energies, 2 runs (26 atoms, bands at 1 k-point): 20 s (36 k-points) and 20 s (30 k-points) on 4 vCPUs (Intel Xeon).", "HSE06 single point with band energies (26 atoms, 36 k-points, bands at 4 k-points): 97 s on 16 vCPUs (Intel Xeon).", "HSE06 single point (78 atoms, 4 k-points, cell with vacuum): 95 s on 16 vCPUs (AMD EPYC).", "Together these used 20 vCPU-hours.", "These runs were for 4 cuts of its faces together."]}}